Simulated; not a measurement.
{"formula": "CuCrZrS4", "space_group": "Imma", "property": "magnetocrystalline anisotropy and orbital moments", "method": {"name": "r²SCAN with spin–orbit coupling, in the projected form, by second variation, without the spins' canting", "program": "dft", "known_error": "On insulators with first-row d³ or high-spin d⁵ ions in our tests, it missed the measured anisotropy by up to 0.35 meV per magnetic atom. On eight of those in the DFT code, second variation missed by up to 0.13 meV, which was half of that crystal's measured value, and gave the wrong sign for one with a tiny anisotropy. r²SCAN has no unique form for spins that can tilt. On 60 random magnets with small cells, in the DFT code but with older PAW data and coarser k-meshes, the spin–orbit part in its multicollinear form, which we trust less, differed from the projected form's by a median of 21%, and had the other sign for 6."}, "notes": ["The anisotropy is for 0 K, and includes the dipolar energy. We haven't tested the orbital moments against measurements.", "An element's sites are numbered as they come in the structure.", "The remaining notes are on the crystal's structure and ground state.", "r²SCAN can choose the wrong magnetic order, or give one to a crystal that really has none."], "caution": "Some of these results are doubtful; see the notes after them.", "structure": {"cell": {"a": 7.245, "b": 7.204, "c": 10.112}, "sites": [["Cu", "4e", 0, 0.25, 0.6203], ["Cr", "4a", 0, 0, 0], ["Zr", "4c", 0.25, 0.25, 0.25], ["S", "8h", 0, -0.0006, 0.7581], ["S", "8i", 0.2291, 0.25, 0.9977]], "relaxed_in": "r²SCAN", "starting_structure": "a calculated one from the Materials Project"}, "values": {"anisotropy_constant_MJ_per_m3": 0.033, "anisotropy_energy_meV_per_magnetic_atom": 0.027, "easy_axis": "b", "hard_axis": "a", "direction_is_clear_of_the_known_error": false, "orbital_moments_μB": {"spins along b": {"Cr": -0.016}, "spins along c": {"Cr": -0.018}}}, "ground_state": {"method": "r²SCAN", "program": "dft", "energy_above_hull_meV_per_atom": 0, "magnetic_order": "antiferromagnetic"}, "notes_on_the_results": {"notes": ["In the calculated order, spins are parallel out to 3.60 Å, and opposed in all of the Cr–Cr pairs at 6.22 Å and in all at 7.19 Å. The real crystal's pattern can be another.", "Spin–orbit coupling is added to the collinear state by second variation. In r²SCAN the spin moments within atomic spheres are Cr ±2.75, S2 ±0.04 μB. Without spin–orbit coupling, and on a rough k-mesh, the gap is about 0.3 eV.", "The easiest direction comes out as b. Spins along c cost 0.0274 meV per magnetic atom more, and along a, the hardest, 0.0399. The barrier between the first two is K = 0.0333 MJ/m³, to within about 0.0002 from the k-points and their smearing. K is less than semilocal functionals usually miss by in an insulator, so which direction is easier isn't settled.", "In meV per magnetic atom, the energy along c less that along b is made of −0.014 from spin–orbit coupling in second variation and +0.041 from the dipolar fields between the atoms (without a sample's shape). Half the change in each element's spin–orbit energy is Cu +0.004, Cr −0.015, Zr +0.002, S −0.005. That splits what two elements cause together equally between them, and would add up to the first part if second order were exact.", "Orbital moments are means over a site's atoms, projected on orthogonalised (Löwdin) atomic orbitals, in second variation, and positive where parallel to the atom's spin.", "The dipolar part is summed over the spin density of the run without spin–orbit coupling. It leaves out each atom's field on itself, taking an atom to be all the points that lie nearest to it.", "In its projected form, r²SCAN sees the spin density only along the direction that is being tested, so a tilt of the spins away from that direction has no exchange field. Symmetry lets the spins cant when they lie along some of these directions. The projected form leaves out the energy of that canting, which can exceed the whole anisotropy, and reverse its sign. Second variation in the multicollinear form, which includes canting but can also give an ion a false anisotropy, above all one of spin ½, would make the whole energy along c less that along b +0.0312 meV per magnetic atom, in place of +0.0274.", "The finest k-mesh has 288 points, with a smearing of 0.05 eV. The directions are compared by their free energies at that smearing. The PAW data and the cutoff, of 528 eV, are the defaults of the DFT code.", "The remaining notes are on the crystal's structure and ground state.", "Without a U, the gap in r²SCAN of a compound with moments on an open d shell can be several times too narrow."]}, "run_times": {"this_property": ["r²SCAN single point (28 atoms, 36 k-points, spin-polarised): 20 s on 8 vCPUs (Intel Xeon).", "NumPy and SciPy, dipolar sum over the spin density: 22 s on 8 vCPUs (Intel Xeon).", "r²SCAN single point with force-theorem magnetic anisotropy, continued from the converged state, 2 runs (28 atoms, 36 k-points, 288-point k-mesh for the non-self-consistent bands, spin-polarised): 3.3 to 3.6 min each on 8 vCPUs (Intel Xeon).", "Together these used 61 vCPU-minutes."]}}